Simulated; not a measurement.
{"film": "amorphous In–Ga oxide (In:Ga = 1:2)", "defect": "one H in an oxygen vacancy", "method": "Plane-wave PAW DFT in VASP 6.6.1, with the potentials In_d, Ga_d_GW, Zn, O and H, at 450 eV, in a periodic amorphous cell of about 72 metal atoms, made self-consistent at the one k-point (¼, ¼, ¼). Each run begins with a rough one in PBEsol, which in a charged cell gives a BRMIX warning, as it starts from neutral atoms. Every run is a single point at a structure that r²SCAN relaxed in our DFT code, in a cell that a learned potential had quenched. A defect's structure is a minimum from a search about one site. It needn't be the lowest there, nor its charge the stable one. The cell has one defect for about 100 O, and a uniform background cancels any charge. Its O are matched to the perfect film's by the least movement, which also names any vacant site, and a distance from the defect is from the nearest of that site and its H. r²SCAN and LAK are meta-GGAs, and HSE06 is a screened hybrid. A quadrupole coupling, as NMR sees it, is C_Q = eQV_zz/h, where V_zz is the largest principal value in size of the electric field gradient at the nucleus, with the atoms at rest and no spin. η is that tensor's asymmetry, from 0 to 1, and near 1 the sign of C_Q means little. Q is 2.85783 for ²H, −25.58 for ¹⁷O, 772 for ¹¹⁵In, 107 for ⁷¹Ga and 122 for ⁶⁷Zn, in mb (Pyykkö, Mol. Phys. 116, 1328, 2018), the last good to 8%. The cores are frozen, so their polarisation is left out. The atoms described are any H, any hydroxyl's O, the nearest metal to any H on metal and, where electrons are trapped, the nearby metal or pair of metals whose spheres gain most s electrons in r²SCAN. Beside an H, those must also match the metals that hold the electrons in our DFT code. If that leaves no O or no metal, the most changed one is added, which is that within 4 Å whose 1s level the defect moves most, up or down. In, Ga and Zn count as bonded to O within 2.65, 2.35 and 2.5 Å, and to H within 2.45, 2.2 and 2.25, and H to O within 1.3.", "film's_making": "The film is modelled by 8 cubic, periodic and stoichiometric cells of 180 atoms, with no surface and no hydrogen of their own. A learned potential cooled each from a melt, at 10 K/ps from 1,900 to 700 K, at no pressure. r²SCAN relaxed the cells to zero pressure, though a cube keeps a shear stress of about 1 GPa, and aged them: it put a vacancy (neutral, and +2) or a proton at each O, or a hydride beside each metal atom, relaxed, undid that and relaxed again, and kept any form that was over 0.04 eV lower with no O–O or metal–metal bond. A wider search can still find lower ones. A sputtered or ALD film isn't made so, and its structure may differ.", "known_errors": "Against PySCF's r²SCAN with all electrons in 11 small molecules, the gradients at In, Ga and Zn were on average 10 to 12% too small with the usual potentials, and 2 to 4% with semicore ones, which free the next s and p shells. With either they were about 4% too small at O, and 3% too large at H. In four cells of amorphous InGaZnO₄, semicore potentials raised In's by 10%, Ga's by 9% and Zn's by 4%. No value here is corrected for that. In five defects' cells with the usual potentials, a cutoff of 600 eV or four k-points moved an element's in r²SCAN by under 1% on average. No larger cell was tried, and no second code has repeated a film.", "lab_check": "Against seven measured couplings of Zn, Ga and O in crystalline oxides and hydroxides, r²SCAN's median miss was 20%, which misses our bar of 15%, LAK's 20% and HSE06's 18%. r²SCAN's were 20 to 26% too small at three Ga, 43% at the one Zn, and up to 17% too large at three O. With semicore potentials, which we tried afterwards, its median miss was 18%. We found none at In or H, or in a film.", "series": "Quadrupole couplings: single H atoms in oxygen vacancies in amorphous In–Ga oxide (In:Ga = 1:2)", "cell": {"name": "cell 8, site 95", "atoms_with_no_defect": "In24 Ga48 O108", "side_Å": 13.18, "film's_density_g/cm³": 5.82}, "charge": "−1", "hydrogen_is": "H on metal", "metals_about_the_vacant_site_in_the_perfect_film": "In2Ga", "atoms_within_4_Å_of_the_defect_or_described_below,_by_their_numbers_in_this_cell,_xyz_in_Å": "the vacant site: -0.30 1.42 0.01; H 179: 0.00 0.00 0.00; In 16: -1.78 1.34 0.68; In 17: 1.65 -0.03 0.47; Ga 41: -0.70 2.10 -1.58; O 82: -2.18 -0.81 0.17; O 124: -0.70 0.24 -2.49; O 102: 0.87 -1.06 2.23; Ga 62: -1.94 -0.86 -1.63; O 87: 2.20 0.48 -1.63; Ga 39: 1.06 -0.49 -2.65; O 125: -1.33 1.17 2.75; O 106: 1.04 -2.16 -1.75; O 132: 2.35 1.66 1.53; O 86: 1.87 3.56 -0.46; Ga 37: 1.71 3.42 1.32; O 95: 0.67 2.78 -2.67; O 144: -2.53 3.20 1.65; O 134: -0.85 4.55 -0.97; In 6: -0.31 -2.77 1.99; Ga 46: -0.21 -0.12 3.43; O 103: 0.19 4.22 1.94; O 152: -3.78 1.68 0.00; O 164: 3.19 -1.39 0.42; O 176: -2.03 2.93 -2.80; Ga 65: 0.89 4.65 -1.72; In 0: 2.82 2.48 -2.06; In 23: -1.61 4.97 1.00", "about_this_form": ["A wider search in r²SCAN has since found a lower form at this site and charge.", "Its H is bonded as at charge +1, and metals nearby trap the two further electrons. Except in Ga-rich films with no In, such forms nearly always lie over their site's form at +1 in HSE06, even with the Fermi level at the conduction edge."], "nuclei": [{"nucleus": "²H of atom 179", "is": "an H on metal", "neighbours_(and_how_many_O_each_metal_has)": "In at 1.71 Å (4 O), In at 2.33 Å (4 O); nearest O at 2.33 and 2.59 Å", "C_Q_MHz": {"r²SCAN": 0.069, "LAK": 0.072, "HSE06": 0.069}, "η": {"r²SCAN": 0.12, "LAK": 0.13, "HSE06": 0.13}}, {"nucleus": "¹⁷O of atom 102", "is": "the most changed O within 4 Å", "neighbours_(and_how_many_O_each_metal_has)": "Ga at 1.86 Å (4 O), In at 2.09 Å (5 O), In at 2.18 Å (4 O)", "from_the_defect_Å": 2.62, "in_the_perfect_film": "Ga at 1.87 Å (4 O), In at 2.08 Å (5 O), In at 2.11 Å (5 O)", "moved_from_there_Å": 0.59, "in_the_perfect_film_in_r²SCAN": {"C_Q_MHz": 5.43, "η": 0.03}, "C_Q_MHz": {"r²SCAN": 4.28, "LAK": 3.98, "HSE06": 4.5}, "η": {"r²SCAN": 0.68, "LAK": 0.74, "HSE06": 0.63}}, {"nucleus": "¹¹⁵In of atom 17", "is": "the nearest metal to an H on metal", "neighbours": "O at 2.05, 2.11, 2.18 and 2.23 Å; H at 1.71 Å; nearest metal Ga at 3.21 Å", "from_the_defect_Å": 1.71, "in_the_perfect_film": "O at 2.08, 2.10, 2.11, 2.13 and 2.21 Å; nearest metal Ga at 3.18 Å", "moved_from_there_Å": 0.28, "in_the_perfect_film_in_r²SCAN": {"C_Q_MHz": 173, "η": 0.89}, "C_Q_MHz": {"r²SCAN": -360, "LAK": -356, "HSE06": -375}, "η": {"r²SCAN": 0.32, "LAK": 0.3, "HSE06": 0.31}}, {"nucleus": "⁷¹Ga of atom 41", "is": "a metal with a share of the trapped electrons", "neighbours": "O at 1.87, 1.99 and 2.07 Å; nearest metal In at 2.62 Å", "from_the_defect_Å": 1.78, "in_the_perfect_film": "O at 1.82, 1.85, 1.91, 2.12 and 2.16 Å; nearest metal Ga at 2.88 Å", "moved_from_there_Å": 0.17, "s_electrons_gained_in_r²SCAN": 0.16, "in_the_perfect_film_in_r²SCAN": {"C_Q_MHz": -27.0, "η": 0.73}, "C_Q_MHz": {"r²SCAN": -39.6, "LAK": -41.6, "HSE06": -40.8}, "η": {"r²SCAN": 0.15, "LAK": 0.15, "HSE06": 0.15}}, {"nucleus": "¹¹⁵In of atom 16", "is": "a metal with a share of the trapped electrons", "neighbours": "O at 2.13, 2.14, 2.22 and 2.25 Å; H at 2.33 Å; nearest metal Ga at 2.62 Å", "from_the_defect_Å": 1.63, "in_the_perfect_film": "O at 2.07, 2.08, 2.10, 2.14 and 2.21 Å; nearest metal Ga at 2.97 Å", "moved_from_there_Å": 0.57, "s_electrons_gained_in_r²SCAN": 0.09, "in_the_perfect_film_in_r²SCAN": {"C_Q_MHz": -187, "η": 0.95}, "C_Q_MHz": {"r²SCAN": -215, "LAK": -225, "HSE06": -232}, "η": {"r²SCAN": 0.38, "LAK": 0.34, "HSE06": 0.37}}], "other_atoms_within_4_Å": {"columns": "the atom (and its neighbours), its distance from the defect in Å, C_Q in MHz in the perfect film in r²SCAN, the same here in r²SCAN, LAK and HSE06, and η here in r²SCAN", "rows": ["O 82 (InGa2) 2.34 5.59 5.95 5.64 6.13 0.27", "O 124 (Ga3, was InGa3) 2.59 3.48 3.78 3.60 3.94 0.50", "Ga 62 (4 O) 2.68 -12.1 -14.5 -14.5 -15.2 0.52", "O 87 (In2Ga) 2.78 5.19 4.48 4.16 4.69 0.84", "Ga 39 (4 O) 2.89 -14.8 -15.2 -15.2 -15.8 0.26", "O 125 (InGa2) 2.94 5.56 5.55 5.08 5.84 0.21", "O 106 (InGa2) 2.97 4.44 5.32 5.03 5.49 0.40", "O 132 (InGa2) 3.06 5.19 5.45 5.06 5.72 0.31", "O 86 (InGa2) 3.09 4.75 4.42 4.11 4.65 0.76", "Ga 37 (4 O) 3.12 21.9 22.4 22.4 23.3 0.34", "O 95 (In2Ga2) 3.16 2.98 2.42 2.26 2.55 0.66", "O 144 (In2Ga2) 3.29 1.29 1.48 1.43 1.52 0.64", "O 134 (InGa2, was InGa3) 3.33 -2.05 3.39 3.23 3.55 0.80", "In 6 (5 O) 3.42 -190 -220 -217 -236 0.54", "Ga 46 (4 O) 3.44 -17.9 17.1 17.2 17.7 0.53", "O 103 (InGa2) 3.44 5.66 5.46 5.02 5.71 0.75", "O 152 (InGa2) 3.50 4.71 4.70 4.32 4.95 0.57", "O 164 (In2Ga) 3.50 5.51 5.34 4.87 5.63 0.27", "O 176 (In2Ga2, was InGa2) 3.64 4.23 -3.33 -3.18 -3.46 0.44", "Ga 65 (6 O) 3.85 16.2 15.6 15.8 15.9 0.40", "In 0 (6 O) 3.89 -180 -150 -147 -158 0.31", "In 23 (6 O) 3.92 167 -157 -157 -163 0.75"]}, "run_times": ["r²SCAN ground state, with core levels and field gradients, in VASP, 2 runs (180 atoms): 780 to 852 s each on 16 vCPUs (AMD EPYC).", "LAK ground state, with core levels and field gradients, in VASP (180 atoms): 1,061 s on 16 vCPUs (AMD EPYC).", "HSE06 ground state, with core levels and field gradients, in VASP (180 atoms): 3,252 s on 16 vCPUs (Intel Xeon)."]}